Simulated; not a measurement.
{"formula": "FeCoB2", "space_group": "Pmc2_1", "property": "electric field gradients and quadrupole couplings", "method": {"name": "r²SCAN", "program": "our DFT code", "known_error": "In our tests on 74 crystals, none a known magnet or with a U, 83 quadrupole couplings lay typically 10% from the measured ones, but small ones can be far off, and in four salts with nearly degenerate d orbitals Fe's Mössbauer splittings were mostly 1.6 to 3 times too large."}, "notes": ["The gradients are for atoms at rest. Vzz is the tensor's principal value of largest size. A coupling is the size of eQVzz/h, for the isotope's tabulated quadrupole moment Q (Stone, IAEA, INDC(NDS)-0833, 2021). A site's number counts its element's sites in the structure's order.", "The remaining notes are on the crystal's structure and ground state.", "r²SCAN puts the magnetic metals Cr, Fe and Co too low in energy beside many of their compounds, so one that has been made can seem unstable, most of all where that element is among its competing phases.", "r²SCAN can give a metal moments that are too large, or that the real one lacks, and can choose the wrong order."], "caution": "Some of these results are doubtful; see the notes after them.", "values": {"sites": {"Fe": {"Vzz_1e21_V_per_m2": -3.19, "asymmetry": 0.1}, "Co": {"Vzz_1e21_V_per_m2": 3.1, "asymmetry": 0.55, "isotope": "59Co", "quadrupole_coupling_size_MHz": 31.5, "highest_NQR_line_MHz": 6.54}, "B1": {"Vzz_1e21_V_per_m2": 0.25, "asymmetry": 0.46, "isotope": "11B", "quadrupole_coupling_size_MHz": 0.245, "highest_NQR_line_MHz": 0.127}, "B2": {"Vzz_1e21_V_per_m2": 0.18, "asymmetry": 0.0, "isotope": "11B", "quadrupole_coupling_size_MHz": 0.177, "highest_NQR_line_MHz": 0.089}}}, "structure": {"cell": {"a": 2.974, "b": 3.954, "c": 5.296}, "sites": [["Fe", "2a", 0, 0.1219, 0], ["Co", "2b", 0.5, 0.3709, 0.3553], ["B", "2a", 0, 0.3803, 0.6423], ["B", "2b", 0.5, 0.1385, 0.7118]], "relaxed_in": "r²SCAN", "starting_structure": "a calculated one from the Materials Project"}, "ground_state": {"method": "r²SCAN", "program": "our DFT code", "energy_above_hull_meV_per_atom": 41, "magnetic_order": "antiferromagnetic", "kind_of_order_is_decided_in_this_method": false}, "repeats": [{"of": "a calculation of field gradients", "report": ["Electric field gradients at B, by VASP in r²SCAN, for the crystal at rest. Vzz is the tensor's principal value of largest size, in 10²¹ V/m², and η its asymmetry. C_Q is the size of eQVzz/h, for ¹¹B, which has spin 3/2 and Q = +40.59 mb. Every atom is held where it was in our DFT code's calculation of the field gradients.", "B1: Vzz = +0.29 to +0.33 along c and η = 0.20, so ¹¹B has C_Q = 0.280 to 0.322 MHz and its NQR line at 0.141 to 0.162 MHz.", "B2: Vzz = +0.14 to +0.22 and η = 0.23 to 0.48, so ¹¹B has C_Q = 0.140 to 0.216 MHz and its NQR line at 0.070 to 0.112 MHz.", "Of these sites B1 counts, since its gradient is the largest.", "Vzz at other sites: Fe −3.07 to −2.86, Co +2.04 to +3.03.", "In our tests in r²SCAN, gradients of under 10²¹ V/m² differed between the two codes by 0.09 × 10²¹ or more at one site in ten.", "The number of sites follows from the structure, which the repeat holds, so it isn't checked."]}], "notes_on_the_results": {"notes": ["By Löwdin's projections, B1's p orbital along the axis of Vzz holds 0.91 electrons, and the two across it 0.92 each on average; B2's p orbital along the axis of Vzz holds 0.93 electrons, and the two across it 0.92 each on average. These counts move charge from anions to cations, so they compare only between sites with like neighbours, and to about 0.03 electron. In our tests an imbalance of under 0.2 electron followed the gradient poorly.", "At Fe and Co, a coarser mesh of k-points may change the gradient by up to a quarter, or by 0.04 × 10²¹ V/m² where it is small.", "The gradients are those of the magnetic state, whose order, uneven filling of the orbitals or slight distortion can give a site a gradient or an asymmetry that the structure's symmetry forbids. Where it makes a site's atoms differ, the largest is given. Vzz runs from +0.21 to +0.25 at B1, from +0.113 to +0.180 at B2, from −3.19 to −2.98 at Fe and from +2.09 to +3.10 at Co. An NQR line leaves out the hyperfine field of that order, which would split it.", "The remaining notes are on the crystal's structure and ground state.", "The magnetic order is undecided, since the lowest states are too close to rank with confidence."]}, "run_times": {"this_property": ["Our DFT code, r²SCAN single point with electric field gradients, 2 runs (16 atoms, spin-polarised): 76 s (720 k-points) and 2.0 min (1,408 k-points) on 16 vCPUs (AMD EPYC).", "Our DFT code, r²SCAN single point (16 atoms, 780 k-points, spin-polarised): 87 s on 16 vCPUs (AMD EPYC).", "Together these used 76 vCPU-minutes."]}}